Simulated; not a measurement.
{"formula": "TaNbRh2Sn2", "space_group": "Pm", "property": "refractive index and optical absorption", "method": {"name": "r²SCAN by independent particles, moved to HSE06's gap, without excitons, local fields, phonons or spin–orbit coupling", "program": "dft", "known_error": "In our tests on 54 crystals with direct gaps over 1.2 eV, it missed the refractive index measured below the gap by 3% on average, while Abbe numbers were about a quarter too high, and absorption near the edge was often only half the measured."}, "notes": ["The onsets share the error of HSE06's gap. In our tests on 13 compounds of Ru, Rh or Os without moments, to which it gave under 2.3 eV, HSE06's gap was always wider than the measured one, by 0.35 eV on average.", "Coordinates of k are in the reciprocal axes of the conventional cell.", "The remaining notes are on the crystal's structure and ground state.", "In an intermetallic compound, boride, carbide or silicide of a transition metal, the gap in r²SCAN can be too wide as well as too narrow."], "caution": "Some of these results are doubtful; see the notes after them.", "values": {"refractive_index_at_long_wavelengths": 4.24, "electronic_permittivity": 18.0, "refractive_index_at_589_nm": 5.83, "refractive_index_at_589_nm_by_polarisation": {"at 32° from c": 5.81, "at 13° from a": 5.83, "along b": 5.84}, "birefringence_at_long_wavelengths": 0.001, "birefringence_at_589_nm": 0.029, "abbe_number": null, "onset_of_direct_absorption_at_1_per_μm_eV": 1.82, "onset_above_band_gap_eV": 0.34, "onset_of_direct_absorption_at_10_per_μm_eV": 2.12, "direct_absorption_at_589_nm_per_μm": 9.4, "efficiency_of_an_ideal_solar_cell_0.5_μm_thick_by_direct_absorption_percent": 21.5}, "structure": {"cell": {"a": 8.712, "b": 4.356, "c": 13.07, "beta": 109.47}, "sites": [["Ta", "1a", 0, 0, 0], ["Ta", "1a", 0.2499, 0, 0.4999], ["Ta", "1a", 0.5001, 0, 0.0001], ["Ta", "1b", 0.125, 0.5, 0.7499], ["Nb", "1a", 0.7501, 0, 0.5002], ["Nb", "1b", 0.375, 0.5, 0.2501], ["Nb", "1b", 0.6252, 0.5, 0.7502], ["Nb", "1b", 0.8751, 0.5, 0.25], ["Rh", "1a", 0.1876, 0, 0.875], ["Rh", "1a", 0.4368, 0, 0.3755], ["Rh", "1a", 0.6879, 0, 0.8758], ["Rh", "1a", 0.9386, 0, 0.3754], ["Rh", "1b", 0.0622, 0.5, 0.1242], ["Rh", "1b", 0.3115, 0.5, 0.6248], ["Rh", "1b", 0.562, 0.5, 0.1242], ["Rh", "1b", 0.8138, 0.5, 0.6256], ["Sn", "1a", 0.1249, 0, 0.2497], ["Sn", "1a", 0.3751, 0, 0.75], ["Sn", "1a", 0.625, 0, 0.25], ["Sn", "1a", 0.8752, 0, 0.7504], ["Sn", "1b", 0.2499, 0.5, 0.9997], ["Sn", "1b", 0.5002, 0.5, 0.5004], ["Sn", "1b", 0.75, 0.5, 1.0001], ["Sn", "1b", 1.0001, 0.5, 0.5001]], "relaxed_in": "r²SCAN", "starting_structure": "a calculated one from the Open Quantum Materials Database"}, "ground_state": {"method": "r²SCAN", "program": "dft", "energy_above_hull_meV_per_atom": 0, "magnetic_order": "none"}, "notes_on_the_results": {"notes": ["Every transition is moved up by 0.45 eV, which makes the least direct gap 1.49 eV, as in HSE06. The band gap in HSE06 is 1.47 eV, and without phonons nothing is absorbed between the two.", "The transition across r²SCAN's least direct gap, at the zone-boundary point k = (0, 0.5, 0.5), is weak: its Kane energy 2|p|²/m is 0.04 eV, as a mean over polarisations. That is summed over the 2 transitions within about 0.03 eV of the lowest. The first transition at that point whose mean Kane energy is 1 eV or more lies 0.28 eV higher.", "Direct absorption that is under 1 per μm, but can still matter in a thick piece, begins at the least direct gap of 1.49 eV.", "The polarisations' onsets lie close together: their spread, from where one reaches 1 per μm to where all do, is 0.05 eV.", "Up to 8 eV, the mean ε₂, smoothed by 0.1 eV, has peaks of 47 at 2.9 eV and 21 at 5.6 eV.", "Light of 589 nm lies above the direct gap, so the index there is the real part of a complex one, which we haven't tested and which can change fast with the wavelength. The mean index rises by 1.6379 from 656 to 486 nm, for an Abbe number of 3.0, which doesn't count, since the crystal absorbs at or near those wavelengths.", "Sunlight (AM1.5G) offers 29.9 mA/cm² above the band gap of 1.47 eV, of which a film 500 nm thick on a mirror, with no reflection at its front, absorbs 20.0. With only the radiative loss of a perfect absorber with that gap, a film's efficiency would be 21.5%."]}, "run_times": {"this_property": ["HSE06 single point with band energies (24 atoms, 36 k-points, bands at 7 k-points): 70 s on 32 vCPUs (AMD EPYC).", "r²SCAN single point with independent-particle optics (24 atoms, 48 k-points, 24-point k-mesh for the optics, 347 bands, k·p interpolation between the k-points): 2.3 min on 16 vCPUs (AMD EPYC).", "r²SCAN single point with independent-particle optics (24 atoms, 48 k-points, 1 k-point for the optics, 114 empty bands): 41 s on 16 vCPUs (AMD EPYC).", "Together these used 85 vCPU-minutes."]}}